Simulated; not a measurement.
{"formula": "MnIr6Al5", "space_group": "Cmmm", "property": "magnetocrystalline anisotropy and orbital moments", "method": {"name": "r²SCAN with spin–orbit coupling, in the projected form, by second variation, summed by tetrahedra", "program": "dft", "known_error": "On 20 ferromagnetic metals in our tests, given their measured structures and orders, it had the measured easy direction for 16 and the anisotropy constant within a factor of two for 10, but another order can reverse its sign. r²SCAN has no unique form for spins that can tilt. On 60 random magnets with small cells, in the DFT code but with smearing, older PAW data and coarser k-meshes, the spin–orbit part in its multicollinear form, which we trust less, differed from the projected form's by a median of 21%, and had the other sign for 6. In the projected form, second variation came within 10% of self-consistent runs for 56 of the 58 of those that had both."}, "notes": ["These values belong to the calculated collinear order, which may well not be the real one, and another order would have others.", "The anisotropy field is 2K/M, the magnetic hardness is √(K/μ₀M²), and the bound on the energy product is for a coercivity as large as that field.", "With so heavy an element, second variation can be a third off a self-consistent result.", "The anisotropy is for 0 K, and includes the dipolar energy. We haven't tested the orbital moments against measurements.", "An element's sites are numbered as they come in the structure.", "The remaining notes are on the crystal's structure and ground state.", "r²SCAN can give a metal moments that are too large, or that the real one lacks, and can choose the wrong order."], "caution": "The crystal's structure or ground state is in some doubt; see the notes after the results.", "values": {"anisotropy_constant_MJ_per_m3": 0.36, "anisotropy_energy_meV_per_magnetic_atom": 0.36, "easy_axis": "b", "hard_axis": "c", "direction_is_clear_of_the_k_point_error": true, "anisotropy_field_T": 2.7, "magnetic_hardness_parameter": 2.03, "bound_on_the_energy_product_kJ_per_m3": 22, "spin_magnetisation_T": 0.33, "orbital_moments_μB": {"spins along b": {"Mn": 0.043, "Ir1": 0.007, "Ir2": 0.002}, "spins along a": {"Mn": 0.044, "Ir1": 0.004, "Ir2": 0.002}}}, "structure": {"cell": {"a": 4.243, "b": 12.729, "c": 6.007}, "sites": [["Mn", "2a", 0, 0, 0], ["Ir", "4l", 0, 0.5, 0.2553], ["Ir", "8n", 0, 0.1686, 0.2513], ["Al", "2d", 0, 0, 0.5], ["Al", "4i", 0, 0.3355, 0], ["Al", "4j", 0, 0.3332, 0.5]], "relaxed_in": "r²SCAN", "starting_structure": "a calculated one from the Alexandria database"}, "ground_state": {"method": "r²SCAN", "program": "dft", "energy_above_hull_meV_per_atom": 0, "magnetic_order": "ferromagnetic", "kind_of_order_is_decided_in_this_method": false}, "notes_on_the_results": {"notes": ["Spin–orbit coupling is added to the collinear state by second variation. In r²SCAN the spin moments within atomic spheres are Mn 3.88, Ir1 0.17, Ir2 0.09 μB.", "The easiest direction is b. Spins along a cost 0.361 meV per magnetic atom more, and along c, the hardest, 1.269. The barrier between the first two is K = 0.356 MJ/m³, to within about 0.115 from the k-points and how they are summed.", "In meV per magnetic atom, the energy along a less that along b is made of +0.44 from spin–orbit coupling in second variation with smearing, −0.05 from removing the smearing and −0.03 from the dipolar fields between the atoms (without a sample's shape). Half the change in each element's spin–orbit energy is Mn +0.04, Ir +0.21, Al +0.00. That splits what two elements cause together equally between them, and would add up to the first part if second order were exact. Here the shares add up to +0.25, which is far from it, so they are at best a rough guide to which element causes the anisotropy.", "Orbital moments are means over a site's atoms, projected on orthogonalised (Löwdin) atomic orbitals, in second variation, and positive where parallel to the atom's spin.", "The dipolar part is summed over the spin density of the run without spin–orbit coupling. It leaves out each atom's field on itself, taking an atom to be all the points that lie nearest to it.", "In its projected form, r²SCAN sees the spin density only along the direction that is being tested, so a tilt of the spins away from that direction has no exchange field.", "The finest k-mesh has 8,100 points. The directions' energies are summed on it by tetrahedra, which have no smearing but converge more slowly with the k-mesh. The density, the spin and orbital moments and the elements' shares have a Gaussian smearing of 0.1 eV. The PAW data and the cutoff, of 627 eV, are the defaults of the DFT code.", "The remaining notes are on the crystal's structure and ground state.", "The magnetic order is undecided, since the lowest states are too close to rank with confidence."]}, "run_times": {"this_property": ["r²SCAN single point (12 atoms, 300 k-points, spin-polarised): 25 s on 4 vCPUs (Intel Xeon).", "NumPy and SciPy, dipolar sum over the spin density: 5 s on 4 vCPUs (Intel Xeon).", "r²SCAN single point with force-theorem magnetic anisotropy, continued from the converged state, 2 runs (12 atoms, 300 k-points, spin-polarised): 5.4 min (2,400-point k-mesh for the non-self-consistent bands) and 21 min (8,100-point k-mesh for the non-self-consistent bands) on 4 vCPUs (Intel Xeon).", "Together these used 1.8 vCPU-hours."]}}